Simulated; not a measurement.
{"formula": "PtRhSe4", "space_group": "C2/m", "property": "relaxed structure and formation energy", "method": {"name": "r²SCAN+rVV10", "program": "dft", "known_error": "On layered crystals in our tests, it missed measured formation enthalpies by 0.08 eV per atom and volumes by 1.9% on average. Its competing phases and elements may have used any of our builds. Put on one zero, their energies agreed within 0.13 meV per atom in nine of ten, but about one magnetic run in fifty ended in another state."}, "notes": ["A learned potential took the relaxation's first steps, and DFT finished it. No distortion of lower symmetry was looked for, except any that an order of spins or orbitals brings, so the crystal may be unstable against one.", "The values with spin–orbit coupling rest on a further run, with no atom moved. All the others leave it out.", "The hull is built from a list of measured and predicted phases of these elements, in the same method. Most of those were relaxed by a learned potential and then loosely by DFT, which in a few left the potential's cell as it was.", "In our tests the cohesive energies of 22 transition metals missed by 0.4 eV per atom on average, and a compound carries its elements' errors in proportion.", "The states at the Fermi level are averaged over about 0.1 eV.", "A label such as Se1 counts that element's sites, in the structure's order.", "The formation energy is relative to fcc Pt, fcc Rh and trigonal Se.", "Our list of phases has no other structure of this formula, so none was compared."], "structure": {"cell": {"a": 11.93, "b": 3.702, "c": 6.433, "beta": 122.7}, "sites": [["Pt", "2a", 0, 0, 0], ["Rh", "2d", 0, 0.5, 0.5], ["Se", "4i", 0.1277, 0, 0.4644], ["Se", "4i", 0.3725, 0, 0.0427]], "relaxed_in": "r²SCAN+rVV10", "before_relaxation": {"source": "a calculated one from the Alexandria database", "space_group": "C2/m", "cell": {"a": 12.051, "b": 3.751, "c": 6.53, "beta": 122.69}, "sites": [["Pt", "2a", 0, 0, 0], ["Rh", "2d", 0, 0.5, 0.5], ["Se", "4i", 0.1262, 0, 0.4619], ["Se", "4i", 0.3741, 0, 0.0456]]}}, "values": {"formation_energy_eV_per_atom": -0.465, "energy_above_hull_meV_per_atom": 19, "cohesive_energy_eV_per_atom": 4.26, "band_gap_eV": 0.0, "states_at_fermi_level_per_eV_per_atom": 0.24, "unenhanced_sommerfeld_coefficient_mJ_per_K2_per_mol_of_atoms": 0.57, "density_g_per_cm3": 8.53, "volume_Å3_per_atom": 19.92, "magnetic_order": "none", "formation_energy_with_spin_orbit_eV_per_atom": -0.462, "band_gap_with_spin_orbit_eV": 0.0, "states_at_fermi_level_with_spin_orbit_per_eV_per_atom": 0.24, "dimensions_of_bonding": 2, "is_polar": false, "nearest_neighbours_Å": {"Rh–Se": 2.48, "Pt–Se": 2.5}, "neighbours": {"Pt": "6 Se (4 at 2.50 and 2 at 2.52 Å) [PtSe₆ octahedron, angles 83 to 97°]", "Rh": "6 Se (2 at 2.48 and 4 at 2.49 Å) [RhSe₆ octahedron, angles 84 to 96°]", "Se1": "2 Rh at 2.49 Å and 1 Pt at 2.52 Å", "Se2": "1 Rh at 2.48 Å and 2 Pt at 2.50 Å"}, "shortest_distances_of_other_pairs_Å": {"Pt–Pt": 3.7, "Rh–Rh": 3.7, "Pt–Rh": 3.71}, "lowest_mixture_of_other_formulas": [{"formula": "PtSe2", "space_group": "P-3m1", "share_of_atoms": 0.5, "formation_energy_eV_per_atom": -0.443, "structure_is_from": "the Materials Project"}, {"formula": "RhSe2", "space_group": "Pnma", "share_of_atoms": 0.5, "formation_energy_eV_per_atom": -0.525, "structure_is_from": "the Materials Project"}], "energy_above_that_mixture_meV_per_atom": 19}, "notes_on_the_results": {"notes": ["Through its 6 Se, Pt shares edges with 2 Pt and 4 Rh. Through its 6 Se, Rh shares edges with 4 Pt and 2 Rh.", "The strongest bonds, judged by their lengths, form layers, and the shortest contact between those is Se–Se at 3.25 Å.", "No lower state came from starting with parallel or opposed spins."]}, "run_times": {"relaxation_and_ground_state": ["The learned potential PET-MAD, first guess at the structure, which DFT may not use (6 atoms): 15 s on 4 vCPUs (AMD EPYC).", "r²SCAN+rVV10 single point, 4 runs (6 atoms): from 8 s (72 k-points, spin-polarised) to 13 s (360 k-points, light settings) on 4 vCPUs (AMD EPYC), summing to 43 s.", "r²SCAN+rVV10 single point, 7 runs (spin-polarised, light settings): from 5 s (6 atoms, 288 k-points) to 20 s (12 atoms, 144 k-points) on 16 vCPUs (AMD EPYC), summing to 80 s.", "r²SCAN+rVV10 relaxation, 2 runs (6 atoms): 14 s (300 k-points, 7 steps) and 20 s (864 k-points, 6 steps) on 16 vCPUs (AMD EPYC).", "r²SCAN+rVV10 single point with band energies (6 atoms, 384 k-points, bands at 502 k-points): 9 s on 16 vCPUs (AMD EPYC).", "r²SCAN+rVV10 single point with density of states (6 atoms, 192 k-points, 1,536-point k-mesh for the density of states): 11 s on 16 vCPUs (AMD EPYC).", "r²SCAN+rVV10+SOC single point with density of states (6 atoms, 192 k-points, 1,536-point k-mesh for the density of states): 24 s on 16 vCPUs (AMD EPYC).", "Together these used 46 vCPU-minutes."]}}